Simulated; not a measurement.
{"material": "amorphous Si₈₂Al₁₈ oxide", "family": "silicate glasses and oxynitrides", "design": {"base": "Si", "second": "Al", "second_percent": 18, "third": null, "third_percent": 0, "fourth": null, "fourth_percent": 0, "nitrogen": 0}, "nominal_atomic_percent": {"Al": 6.19, "O": 65.64, "Si": 28.18}, "method": "One cell of this glass, which learned potentials quenched from the melt and DFT then relaxed. One cell's values scatter about the glass's. Springs kept the hot anions from pairing. So fast a quench leaves more disorder than a real glass has, and the composition may really crystallise or unmix. VASP then calculated the cells in r²SCAN+rVV10 at one k-point, without spin. A cell counts as relaxed if no force is over 0.15 eV/Å. A learned potential proposes how the ions follow a strain or a field, and directions in which it slides are pinned. That can leave one cell's modulus a fifth too high. The moduli are Voigt's averages, an upper bound. Neighbours are counted within 1.32 times the cation's usual distance to its three nearest anions, and their means are over the cations. The mean bond length averages each kind of bond's median. The formation energy is from the elements' crystals and molecules, whose runs had their own cutoff and k-meshes, with no correction. The electrons' responses are plain r²SCAN's. The spectrum is of independent electrons on a finer mesh, with the empty bands raised by HSE06's shift. Tauc's line is fitted where α is 30,000 to 200,000 per cm, and no gap is given where it ends well below the cells' lowest transitions. The index is at 633 nm, from ε∞ in a finite field, with that spectrum's dispersion.", "check_against_measurements": {"summary": "Against measurements on dense films and bulk glasses of oxides and oxynitrides, this method's mean error, and its root-mean-square error in a change, were: density 1% low and 5% (45 cases); Young's modulus 18% low and 21% (29 cases); index 1% high and 3% (34 cases); dielectric constant κ 3% low and 37% (76 cases); Tauc gap 13% low and 23% (31 cases, and 1 with no value). Over amorphous materials of all sorts, they were 1% high and 2% for 50 bond lengths, and 1% high and 13% for 53 coordination numbers. No formation energy or thermal conductivity was compared.", "properties": {"density": {"bar": "met", "least_change_taken_as_resolved": "12%"}, "Young's modulus": {"bar": "missed, with an error in a change of 21% (23% among films), against a bar of 11% and 64% for predicting no change", "least_change_taken_as_resolved": "26%"}, "refractive index": {"bar": "missed, with an error in a change of 4.1% among films, against a bar of 3.5% and 19% for predicting no change", "least_change_taken_as_resolved": "7%"}, "dielectric constant κ": {"bar": "missed, with an error in a change of 37% (45% among films), against a bar of 15% and 90% for predicting no change", "least_change_taken_as_resolved": "57%"}, "Tauc gap": {"bar": "missed, with an error in a change of 23%, against a bar of 9% and 39% for predicting no change", "least_change_taken_as_resolved": "26%"}, "mean bond length": {"bar": "missed, with an error in a change of 2.7% among films, against a bar of 2% and 22% for predicting no change", "least_change_taken_as_resolved": "4%"}, "mean coordination number": {"bar": "missed, with an error in a change of 13% (15% among films), against a bar of 10% and 69% for predicting no change", "least_change_taken_as_resolved": "17%"}}}, "atoms_in_the_cell": {"Al": 6, "O": 65, "Si": 28}, "density_g_per_cm3": 2.257, "youngs_modulus_gpa": 72.189, "mean_coordination": 3.941, "mean_bond_length_angstrom": 1.633, "formation_energy_ev_per_atom": -2.997, "static_dielectric_constant": 4.226, "refractive_index": 1.479, "tauc_gap_ev": 7.211, "bulk_modulus_gpa": 41.91, "shear_modulus_gpa": 29.758, "electronic_dielectric_constant": 2.164, "hse06_gap_between_levels_at_gamma_ev": 6.136, "failures": [], "structure_from_the_learned_potential": {"cubic_cell_side_angstrom": 11.369, "positions_angstrom": {"Al": [[6.932, 8.632, 1.95], [1.855, 5.148, 3.587], [3.796, 1.825, 1.436], [2.32, 0.236, 8.346], [11.033, 7.562, 7.647], [1.39, 2.985, 5.69]], "O": [[10.523, 10.349, 9.981], [9.503, 1.49, 9.857], [2.447, 6.116, 4.862], [8.002, 10.755, 10.296], [7.62, 8.57, 6.118], [2.9, 3.112, 6.525], [0.337, 10.414, 1.859], [2.898, 8.626, 5.709], [4.162, 8.585, 8.026], [8.083, 5.982, 8.433], [2.118, 2.022, 1.596], [2.458, 1.831, 8.804], [11.14, 5.995, 8.229], [9.452, 8.139, 7.941], [9.684, 0.312, 0.754], [2.605, 7.76, 10.084], [0.328, 4.156, 6.417], [3.596, 9.609, 0.405], [4.417, 6.221, 9.179], [11.175, 1.463, 2.683], [9.418, 10.85, 3.195], [4.583, 0.635, 0.55], [8.844, 1.682, 4.327], [0.663, 8.775, 8.29], [7.145, 3.283, 2.955], [4.613, 2.728, 2.601], [0.197, 3.901, 1.76], [6.966, 10.477, 7.838], [6.253, 4.671, 7.204], [5.515, 10.262, 10.102], [9.554, 4.046, 3.404], [0.418, 7.394, 5.842], [10.09, 11.04, 5.692], [9.428, 7.255, 4.629], [7.22, 8.344, 3.58], [2.426, 6.778, 7.494], [5.42, 4.256, 4.66], [1.581, 8.138, 1.133], [8.136, 3.291, 8.475], [9.819, 1.654, 7.268], [7.505, 10.996, 5.21], [6.364, 4.639, 9.874], [4.276, 3.605, 8.843], [6.013, 9.896, 1.34], [5.381, 5.199, 2.184], [4.029, 7.1, 0.874], [7.794, 7.564, 0.978], [1.826, 10.624, 9.703], [10.739, 3.532, 8.867], [4.124, 4.603, 11.318], [9.403, 7.07, 10.383], [1.473, 3.381, 3.883], [0.426, 11.313, 7.805], [0.065, 5.827, 3.517], [9.754, 5.804, 1.366], [5.283, 9.767, 5.925], [0.671, 1.425, 5.711], [7.277, 8.363, 9.403], [2.724, 5.208, 2.134], [3.238, 10.898, 7.101], [7.03, 6.239, 5.152], [1.81, 4.354, 8.624], [7.907, 3.815, 5.425], [10.312, 8.319, 1.155], [0.253, 8.372, 3.428]], "Si": [[8.544, 7.406, 9.027], [10.948, 0.707, 6.605], [6.607, 4.763, 5.648], [10.478, 4.881, 2.43], [3.885, 9.511, 6.702], [2.947, 8.162, 0.244], [8.935, 0.101, 4.632], [7.813, 7.6, 4.858], [6.841, 9.976, 6.298], [0.926, 2.604, 2.459], [0.319, 4.533, 8.0], [5.624, 3.856, 3.089], [9.291, 7.184, 0.599], [9.439, 0.051, 10.547], [10.495, 0.094, 2.122], [4.751, 4.776, 9.814], [9.542, 2.514, 8.612], [6.936, 9.947, 9.382], [10.999, 7.25, 4.372], [7.241, 4.625, 8.51], [8.354, 3.167, 4.028], [2.165, 7.217, 5.967], [4.958, 10.469, 0.253], [0.31, 8.807, 1.849], [4.049, 5.53, 1.298], [3.373, 7.346, 8.714], [0.451, 10.142, 9.054], [2.873, 3.218, 8.138]]}}, "structure_relaxed_by_dft": {"cubic_cell_side_angstrom": 11.351, "positions_angstrom": {"Al": [[6.9, 8.632, 1.954], [1.851, 5.138, 3.579], [3.785, 1.828, 1.427], [2.305, 0.242, 8.325], [11.012, 7.553, 7.631], [1.399, 2.986, 5.678]], "O": [[10.525, 10.325, 9.979], [9.476, 1.46, 9.816], [2.442, 6.103, 4.854], [7.997, 10.695, 10.289], [7.607, 8.542, 6.119], [2.909, 3.132, 6.514], [0.352, 10.404, 1.855], [2.886, 8.614, 5.698], [4.149, 8.581, 8.014], [8.086, 5.967, 8.397], [2.111, 2.021, 1.589], [2.427, 1.84, 8.774], [11.112, 5.989, 8.221], [9.438, 8.143, 7.93], [9.669, 0.318, 0.753], [2.601, 7.737, 10.077], [0.339, 4.16, 6.4], [3.576, 9.609, 0.406], [4.426, 6.214, 9.151], [11.151, 1.462, 2.694], [9.406, 10.814, 3.184], [4.574, 0.655, 0.529], [8.845, 1.67, 4.321], [0.671, 8.756, 8.271], [7.14, 3.28, 2.955], [4.6, 2.737, 2.582], [0.193, 3.902, 1.753], [6.954, 10.456, 7.828], [6.229, 4.664, 7.201], [5.497, 10.244, 10.078], [9.548, 4.046, 3.424], [0.415, 7.378, 5.839], [10.091, 11.004, 5.673], [9.407, 7.237, 4.616], [7.193, 8.332, 3.579], [2.421, 6.763, 7.487], [5.402, 4.236, 4.659], [1.577, 8.114, 1.137], [8.123, 3.28, 8.456], [9.801, 1.639, 7.237], [7.5, 10.971, 5.208], [6.37, 4.643, 9.866], [4.273, 3.595, 8.85], [5.996, 9.896, 1.333], [5.386, 5.209, 2.193], [4.037, 7.108, 0.886], [7.77, 7.572, 0.984], [1.844, 10.602, 9.682], [10.73, 3.506, 8.834], [4.127, 4.616, 11.306], [9.376, 7.06, 10.368], [1.468, 3.376, 3.876], [0.432, 11.294, 7.796], [0.072, 5.817, 3.515], [9.72, 5.812, 1.385], [5.272, 9.745, 5.909], [0.692, 1.424, 5.712], [7.238, 8.326, 9.376], [2.727, 5.205, 2.135], [3.224, 10.895, 7.074], [7.014, 6.217, 5.141], [1.811, 4.364, 8.611], [7.892, 3.797, 5.432], [10.291, 8.321, 1.152], [0.255, 8.36, 3.429]], "Si": [[8.526, 7.392, 9.006], [10.941, 0.695, 6.587], [6.59, 4.745, 5.645], [10.454, 4.877, 2.43], [3.872, 9.503, 6.686], [2.943, 8.154, 0.254], [8.927, 0.089, 4.619], [7.793, 7.579, 4.85], [6.831, 9.951, 6.288], [0.917, 2.604, 2.453], [0.317, 4.532, 7.986], [5.619, 3.854, 3.085], [9.266, 7.186, 0.604], [9.424, 0.033, 10.534], [10.482, 0.092, 2.118], [4.757, 4.776, 9.807], [9.523, 2.495, 8.584], [6.916, 9.917, 9.368], [10.979, 7.235, 4.367], [7.234, 4.618, 8.493], [8.348, 3.155, 4.031], [2.157, 7.202, 5.962], [4.939, 10.465, 0.244], [0.311, 8.796, 1.847], [4.054, 5.537, 1.306], [3.37, 7.336, 8.704], [0.462, 10.12, 9.045], [2.875, 3.226, 8.129]]}}, "run_times": ["melt and quench on the learned potential PET-MAD-S 1.6 (99 atoms): 7,463 s on 4 vCPUs (AMD EPYC).", "r²SCAN+rVV10 relaxation in VASP, 6 runs (99 atoms): 255 to 604 s each on 16 vCPUs (AMD EPYC, Intel Xeon).", "r²SCAN response to a field in VASP, 4 runs (99 atoms): 902 to 1,587 s each on 16 vCPUs (AMD EPYC).", "r²SCAN+rVV10 force constants in VASP, 4 runs (99 atoms): 397 to 621 s each on 16 vCPUs (AMD EPYC).", "r²SCAN+rVV10 elastic constants in VASP, 6 runs (99 atoms): 666 to 1,236 s each on 16 vCPUs (AMD EPYC).", "HSE06 levels in VASP, 4 runs (99 atoms): 108 to 147 s each on 16 vCPUs (AMD EPYC).", "r²SCAN optical spectrum in VASP, 4 runs (99 atoms): 377 to 666 s each on 16 vCPUs (AMD EPYC, Intel Xeon).", "melt and quench on the learned potential PET-MAD-S 1.6 (with VASP's single points, to correct its pressure), 5 runs (99 atoms): 5,056 to 5,465 s each on 4 vCPUs (AMD EPYC).", "r²SCAN response to a field in VASP (again, by damped steps, as the Born charges had missed their sum rule), 2 runs (99 atoms): 1,373 to 1,541 s each on 16 vCPUs (AMD EPYC)."]}